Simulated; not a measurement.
{"formula": "CaHfO3", "space_group": "Imma", "property": "large polarons", "method": {"name": "r²SCAN, by Fröhlich's model and Feynman's solution of it, from the band masses, the Born charges and the vibrations at Γ", "program": "dft", "known_error": "In our tests on six simple semiconductors and halides, the electrons' coupling lay within 20% of the value that follows from measurements in five (listed by Devreese, arXiv:cond-mat/0004497) and was half of it in CuCl (whose measured phonon we took from memory), and holes, edges of d or f bands and compounds of Pb, Bi or Po weren't tested."}, "notes": ["Spin–orbit coupling is left out. Where an edge is made of the levels of Hf, other than s levels, it can change that carrier's mass severalfold, and the other values change with the mass.", "Masses are in electron masses, at the polar phonons' energy from each band edge, and α is the Fröhlich coupling. The model leaves out short-range forces, which can trap a carrier whatever its α.", "The remaining notes are on the crystal's structure and ground state.", "The gap in r²SCAN is typically 20 to 30% too narrow, by our tests."], "caution": "The crystal's structure or ground state is in some doubt; see the notes after the results.", "values": {"electron_frohlich_coupling": 2.8, "electron_polaron_binding_meV": 189, "electron_polaron_mass_m_e": 1.3, "hole_frohlich_coupling": 3.48, "hole_polaron_binding_meV": 237, "hole_polaron_mass_m_e": 3.0, "mean_longitudinal_polar_phonon_meV": 64}, "structure": {"cell": {"a": 5.72, "b": 7.972, "c": 5.645}, "sites": [["Ca", "4e", 0, 0.25, 0.4762], ["Hf", "4a", 0, 0, 0], ["O", "4e", 0, 0.25, 0.887], ["O", "8g", 0.25, 0.0629, 0.25]], "relaxed_in": "r²SCAN", "starting_structure": "a calculated one from the Alexandria database"}, "ground_state": {"method": "r²SCAN", "program": "dft", "energy_above_hull_meV_per_atom": 25, "magnetic_order": "none"}, "notes_on_the_results": {"notes": ["ε∞ is 4.07 and ε₀ is 50.3, and 1/ε∞ − 1/ε₀, as a mean over directions, is 0.221. The longitudinal polar modes that screen most lie between 42 and 92 meV.", "Electrons, at Γ: the conductivity mass is 0.68, and α uses ⟨√m⟩² = 0.71. Summed over the polar modes, α is 2.80, and with a mean phonon of 65 meV the length √(ħ/2mω) is 9.1 Å. The polaron is bound by 189 meV, and its mass is 1.3. With the band's anisotropy, the coupling adds to the polaron's mass, to first order, as α = 3.09 would in a round band. By direction and band, the masses run from about 0.47 to 1.6 or more, so one mass stands for them only roughly.", "Holes, at Γ: the conductivity mass is 1.2, and α uses ⟨√m⟩² = 1.1. Summed over the polar modes, α is 3.48, and with a mean phonon of 65 meV the length √(ħ/2mω) is 7.3 Å. The polaron is bound by 237 meV, and its mass is 3.0. With the band's anisotropy, the coupling adds to the polaron's mass, to first order, as α = 3.99 would in a round band. By direction and band, the masses run from about 0.57 to 2.9 or more, so one mass stands for them only roughly. The band is no ellipsoid, and by a rough estimate its warping could change the polaron's mass by a tenth to a fifth.", "Each band within 0.12 eV of an edge is calculated out to 0.4 Å⁻¹ from it, and interpolated smoothly between the calculated directions. The conductivity mass is from the carriers' mean squared speed in those bands, by Boltzmann's weights. Their kT is set to two fifths of the phonons' energy, so that a parabolic band's current would be carried at that energy.", "For the coupling and the range of masses, a band is taken as a parabola in each direction, which understates α and the polaron's mass where it flattens further out. Where it doesn't reach the phonons' energy, the parabola is fitted where it comes nearest to that, and is rough. In the coupling, a split-off band counts by its Boltzmann factor at 300 K, or is left out if it's over 0.04 eV away and flat in some direction. A polaron's mass is the conductivity mass times the factor that Feynman's whole solution gives for the ellipsoid that best fits its band.", "The remaining notes are on the crystal's structure and ground state.", "The crystal lies 25 meV per atom above another structure of this formula, one from the Materials Project in space group Pnma."]}, "run_times": {"this_property": ["r²SCAN DFPT Γ-point phonons, permittivity and Born charges with their ground state (10 atoms, 4×4×4 k-mesh, further k-points of its own for the field's response): 28 s on 16 vCPUs (Intel Xeon).", "r²SCAN single point with band energies, 2 runs (10 atoms, 4×4×4 k-mesh): 23 s (bands at 15 k-points) and 38 s (bands at 56 k-points) on 4 vCPUs (Intel Xeon).", "Together these used 12 vCPU-minutes."]}}